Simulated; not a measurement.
{"title": "Au dissolved in RhSi", "series": ["Au in silicides, between the sites", "Au in silicides, on a metal's site", "Au in silicides, on a non-metal's site", "Guests in RhSi, between the sites", "Guests in RhSi, on the Rh site", "Guests in RhSi, on the Si site"], "method": "Plane-wave PAW DFT in our DFT code, in a neutral periodic cell of the ideal crystal, of fixed size, at 0 K, with no zero-point energy or spin–orbit coupling. The learned potential PET-OMat-S 1.0 proposed starting structures, and gives none of the values. r²SCAN relaxed them with quicker settings: a 2×2×2 k-mesh, a smearing of 0.2 eV, coarser grids, larger cores for a host's late metals, and plane waves that fade out around 390 eV. r²SCAN's energies are single points at those structures, on a 6×6×5 mesh (interpolated from a coarser one) with that cutoff at 450 eV and a search for lower electronic and magnetic states, and are extrapolated from a smearing of 0.1 eV to none. PBEsol, RPBE and optB86b-vdW gave single points on the coarse mesh, with spin only where r²SCAN has moments and with those structures stretched to each one's own lattice, and take r²SCAN's correction for the mesh.", "definitions": "A solution energy is that of putting one guest atom in the crystal, and is positive where that costs energy. The guest comes from face-centred cubic Au. A removed host atom goes to a reservoir at either of two limits. Each is where the host meets that pure element (face-centred cubic Rh; diamond-cubic Si) or, if that comes first, where the other element's vacancies cost nothing. Each method has its own limits, which are named as in r²SCAN. These are outer bounds, which ignore antisites, the host's other compounds and any that the guest would form. A relaxation volume is by how much the defect would swell the crystal at a fixed shape (which the bulk modulus also assumes), from the cell's pressure. The strain energy is roughly what that swelling would take off the solution energy, and hasn't been taken off. A route's highest saddle includes the making of any vacancy, and so is its activation energy in equilibrium, along its easiest direction. Routes and sites that aren't listed aren't compared, and may be lower.", "known_errors": "These solution energies haven't been checked against measurements. Interstitials' barriers in compounds haven't been checked against measurements. In compounds, activation energies were on average 51% off the measured ones, and 9 of 10 were too high. That misses our mark for the values. In tests, a final mesh 1.6 times as dense moved 9 solution energies by 0.03 eV on average (0.9% of their size, and 0.06 eV at most). Cells of twice the size moved 15 solution energies by 0.05 eV on average (1.4% of their size, and 0.19 eV at most). VASP in our DFT code's place moved 9 solution energies by 0.01 eV on average (0.3% of their size, and 0.03 eV at most).", "doubts": ["Some of these results are doubtful; see the notes after them."], "host": {"name": "RhSi", "structure": "MnP type", "space_group": "Pnma (62)", "r²SCAN lattice constants, Å": [5.545, 3.092, 6.376], "r²SCAN bulk modulus, GPa": 218, "supercell": "96 sites, at least 11.26 Å from their images", "formation energy, eV per atom": {"r²SCAN": -0.85, "PBEsol": -0.88, "RPBE": -0.79, "optB86b-vdW": -0.78}, "r²SCAN mean Bader charges, e": {"Rh": -0.81, "Si": 0.81}, "r²SCAN chemical potentials, in eV from the pure elements'": {"Rh-rich": {"Rh": 0.0, "Si": -1.69}, "Si-rich": {"Rh": -1.69, "Si": 0.0}}}, "sites": {"on the Rh site": {"solution energy, eV": {"against pure Rh": {"r²SCAN": 1.78, "PBEsol": 1.71, "RPBE": 1.69, "optB86b-vdW": 1.63}, "Rh-rich": {"r²SCAN": 1.78, "PBEsol": 1.71, "RPBE": 1.69, "optB86b-vdW": 1.63}, "Si-rich": {"r²SCAN": 0.09, "PBEsol": -0.06, "RPBE": 0.11, "optB86b-vdW": 0.06}}, "agreement": "r²SCAN, PBEsol, RPBE and optB86b-vdW put its value against pure Rh from 1.63 to 1.78 eV, a spread of 8% of r²SCAN's value.", "in r²SCAN": {"guest's nearest atoms' distances, Å": {"Si": [2.5, 2.52, 2.52, 2.6, 2.6, 2.62], "Rh": [2.8, 2.8, 2.97, 2.97, 3.17, 3.17]}, "guest's Bader charge, e": -0.84, "guest's Bader volume, Å³": 18.8, "guest's moment, μB": 0.0, "relaxation volume, Å³": 5.0, "those distances in the perfect crystal, Å": {"Si": [2.41, 2.41, 2.42, 2.47, 2.51, 2.51], "Rh": [2.84, 2.84, 3.01, 3.01, 3.09, 3.09]}, "guest's distance from the site, Å": 0.03, "largest move of a host atom, Å": 0.11, "strain energy of the fixed cell, eV": 0.01, "atoms around the guest (x y z from it, Å)": "Si -1.82 0.00 -1.71; Si -1.05 -1.65 1.59; Si -1.05 1.65 1.59; Si 1.80 -1.63 -0.92; Si 1.80 1.63 -0.92; Si 1.07 0.00 2.39; Rh 2.73 0.00 0.62; Rh -2.73 0.00 0.64; Rh -0.01 1.56 -2.53; Rh -0.01 -1.56 -2.53; Rh 0.01 -3.16 0.03; Rh 0.01 3.17 0.03"}}, "on the Si site": {"solution energy, eV": {"against pure Si": {"r²SCAN": 3.36, "PBEsol": 3.37, "RPBE": 3.13, "optB86b-vdW": 3.15}, "Rh-rich": {"r²SCAN": 1.67, "PBEsol": 1.6, "RPBE": 1.55, "optB86b-vdW": 1.58}, "Si-rich": {"r²SCAN": 3.36, "PBEsol": 3.37, "RPBE": 3.13, "optB86b-vdW": 3.15}}, "agreement": "r²SCAN, PBEsol, RPBE and optB86b-vdW put its value against pure Si from 3.13 to 3.37 eV, a spread of 7% of r²SCAN's value.", "in r²SCAN": {"guest's nearest atoms' distances, Å": {"Si": [2.56, 2.56, 3.06, 3.07], "Rh": [2.61, 2.64, 2.64, 2.66, 2.7, 2.7]}, "guest's Bader charge, e": -0.49, "guest's Bader volume, Å³": 17.9, "guest's moment, μB": 0.0, "relaxation volume, Å³": 7.7, "those distances in the perfect crystal, Å": {"Rh": [2.41, 2.41, 2.42, 2.47, 2.51, 2.51], "Si": [2.66, 2.66, 3.09, 3.09]}, "guest's distance from the site, Å": 0.05, "largest move of a host atom, Å": 0.24, "strain energy of the fixed cell, eV": 0.03, "atoms around the guest (x y z from it, Å)": "Si -1.99 1.47 -0.67; Si -1.99 -1.47 -0.67; Rh 1.92 0.00 -1.77; Rh -1.05 1.72 1.70; Rh -1.05 -1.72 1.70; Rh -1.01 0.00 -2.46; Rh 1.81 -1.72 1.02; Rh 1.81 1.72 1.02; Si 0.05 -3.06 0.03; Si 0.05 3.06 0.03"}}, "added, as an interstitial": {"solution energy, eV": {"r²SCAN": 3.9, "PBEsol": 3.87, "RPBE": 3.6, "optB86b-vdW": 3.61}, "agreement": "r²SCAN, PBEsol, RPBE and optB86b-vdW put it from 3.60 to 3.90 eV, a spread of 8% of r²SCAN's value.", "in r²SCAN": {"form": "The guest is on a site of Rh, 0.45 Å from its centre. An atom of Rh (2.6 Å from the guest) lies off the sites, 2.2 Å from an atom of Si.", "guest's nearest atoms' distances, Å": {"Si": [2.38, 2.44, 2.46, 2.78, 2.81], "Rh": [2.6, 2.72, 2.84, 2.84, 3.0, 3.09]}, "guest's Bader charge, e": -0.81, "guest's Bader volume, Å³": 18.5, "guest's moment, μB": 0.0, "relaxation volume, Å³": 24.9, "atoms around the guest (x y z from it, Å)": "Si 1.79 0.35 -1.54; Si -1.90 -1.34 -0.74; Si 0.96 -1.31 1.85; Rh -1.12 1.78 1.54; Rh -0.07 -1.26 -2.40; Si -1.88 1.93 -0.66; Si 1.10 1.93 1.73; Rh 2.68 0.31 0.87; Rh -0.11 -2.83 0.24; Rh -0.09 1.91 -2.31; Rh -2.97 0.07 0.86; Si -1.34 0.21 3.06", "strain energy of the fixed cell, eV": 0.32}}}, "compared": {"Rh-rich": {"lowest of these sites": {"r²SCAN": "Si site", "PBEsol": "Si site", "RPBE": "Si site", "optB86b-vdW": "Si site"}, "each route's highest saddle over the guest on its lowest site, eV": {"as an interstitial": {"r²SCAN": 3.09, "PBEsol": 3.1, "RPBE": 2.88, "optB86b-vdW": 2.88}, "by Rh vacancies": {"r²SCAN": 5.88, "PBEsol": 5.71, "RPBE": 5.33, "optB86b-vdW": 5.4}, "by Si vacancies": {"r²SCAN": 1.62, "PBEsol": 1.85, "RPBE": 1.47, "optB86b-vdW": 1.79}}, "lowest of these routes": {"r²SCAN": "by Si vacancies", "PBEsol": "by Si vacancies", "RPBE": "by Si vacancies", "optB86b-vdW": "by Si vacancies"}}, "Si-rich": {"lowest of these sites": {"r²SCAN": "Rh site", "PBEsol": "Rh site", "RPBE": "Rh site", "optB86b-vdW": "Rh site"}, "each route's highest saddle over the guest on its lowest site, eV": {"as an interstitial": {"r²SCAN": 4.68, "PBEsol": 4.77, "RPBE": 4.32, "optB86b-vdW": 4.4}, "by Rh vacancies": {"r²SCAN": 4.08, "PBEsol": 3.84, "RPBE": 3.61, "optB86b-vdW": 3.79}, "by Si vacancies": {"r²SCAN": 6.59, "PBEsol": 7.06, "RPBE": 6.06, "optB86b-vdW": 6.44}}, "lowest of these routes": {"r²SCAN": "by Rh vacancies", "PBEsol": "by Rh vacancies", "RPBE": "by Rh vacancies", "optB86b-vdW": "by Rh vacancies"}}}, "notes_on_the_results": {"doubts": ["The route by Rh vacancies has doubts, which its own record lists."]}, "run_times": ["r²SCAN relaxation of the perfect supercell, in our DFT code (96 atoms): 36 s on 16 vCPUs (AMD EPYC).", "r²SCAN single points at the full cutoff, on the fine mesh with a search for lower electronic states, and on the coarse mesh, in our DFT code, 7 runs (96 to 97 atoms): 27 to 78 s each on one H100.", "single points in PBEsol, RPBE, optB86b-vdW, in our DFT code, 4 runs (96 to 97 atoms): 8 to 28 s each on one H100.", "relaxations of a reference crystal or molecule in each functional, in our DFT code, 8 runs (1 to 8 atoms): 6 to 69 s each on 8 vCPUs (AMD EPYC, Intel Xeon).", "a search for single sites' forms with the learned potential PET-OMat-S 1.0, which only proposes structures, 2 runs (96 atoms): 47 to 57 s each on 4 vCPUs (Intel Xeon).", "r²SCAN relaxations of one site, in our DFT code, 2 runs (96 atoms): 40 to 57 s each on 8 vCPUs (AMD EPYC 9755, Intel Xeon 6975P-C).", "a search for forms and paths with the learned potential PET-OMat-S 1.0, which only proposes structures, 2 runs (97 atoms): 755 to 1,192 s each on 8 vCPUs (AMD EPYC, Intel Xeon).", "a stretch of the search for the lowest path, which is many r²SCAN relaxations and elastic bands, in our DFT code (97 atoms): 249 s on one H100."]}